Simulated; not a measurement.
{"formula": "Ba2ZnO3", "space_group": "C2/c", "property": "point defect", "of": {"defect": "La on Ba's site", "site": ["Ba", "8f", 0.2409, 0.1037, 0.925]}, "method": {"name": "HSE06 supercell at one k-point, with the atoms held where r²SCAN left them after a search in PBEsol, and corrected for its size", "program": "VASP 6.6.1, with our DFT code for the band gap and the permittivities, and pydefect 0.10.1 for the correction", "known_error": "Twenty donors' levels were 0.13 eV from measured ones on average, but the eight deeper than 0.1 eV were 0.3 off and the worst 1.2."}, "notes": ["Where La has a partly filled d or f shell, its levels are less sure, since its structures and spins are r²SCAN's, and a hybrid too can misplace such a shell.", "This La has its usual valence at a charge of +1, so at −1 the last electrons may be trapped on the host's atoms beside it. Only the nearest neighbours are listed, so longer bonds may be left out.", "The remaining notes are on the crystal's structure and ground state.", "The gap in r²SCAN is typically 20 to 30% too narrow, by our tests."], "caution": "Some of these results are doubtful; see the notes after them.", "structure": {"cell": {"a": 5.849, "b": 11.374, "c": 12.585, "beta": 93.29}, "sites": [["Ba", "8f", 0.2336, 0.2051, 0.3474], ["Ba", "8f", 0.2409, 0.1037, 0.925], ["Zn", "8f", 0.2294, 0.4983, 0.8362], ["O", "4e", 0, 0.003, 0.25], ["O", "4e", 0, 0.4063, 0.25], ["O", "8f", 0.1818, 0.3297, 0.8669], ["O", "8f", 0.2271, 0.0985, 0.5352]], "relaxed_in": "r²SCAN", "starting_structure": "a measured one from the Crystallography Open Database"}, "values": {"host_band_gap_eV": 4.41, "stable_charges": null, "transition_levels": [{"charges": "+1/-1", "above_valence_band_eV": null, "below_conduction_band_eV": null}]}, "ground_state": {"method": "r²SCAN", "program": "our DFT code", "energy_above_hull_meV_per_atom": 0, "magnetic_order": "none"}, "notes_on_the_results": {"notes": ["Charges from +1 to −1 were calculated, in a supercell of 72 atoms whose images lie 10.5 Å apart. There, at one mean-value k-point, away from Γ, VASP relaxed ten defect structures with PBEsol, and then, with r²SCAN, the best at each charge that the defect held. A relaxation stops, often at its first step in the second functional, once it is predicted to gain under 4 meV more in the first or 8 meV in the second, and that gain is counted. One that runs out of steps may have up to 50 meV left. The size correction (after Kumagai and Oba) uses a static permittivity of 17 to 22 by axis. Of two sites it is on the one that is lowest at a charge of +1, by 0.20 eV in PBEsol. Its other charges were started only there, and on another site its levels may differ.", "VASP then ran HSE06 on two of the defect's structures and on the perfect cell, with the atoms held. Those are the states that were stable in r²SCAN or might become so, and the hybrid hasn't tested any other charge. The valence-band top is the perfect cell's highest level, moved by r²SCAN's step from its k-point to the true top, and the gap of 4.4 eV is HSE06's by our DFT code.", "As the Fermi level rises through the gap, the defect's charge seems to go from +1 to −1. (+1/−1) isn't settled: at a charge of 0, the search for a trapped electron found only one that has at most a quarter of its orbital on any one atom, and whose depth this method can't give. Such a carrier can still be a small polaron that one atom shares with its neighbours. By r²SCAN or r²SCAN+rVV10, with the self-interaction taken out, most that we examined had over two thirds of their orbital on seven atoms. Whatever that state's energy, the charges +1 and −1 cross 3.82 eV above the valence-band top and 0.59 eV below the conduction-band bottom, so the donor level is at least that deep. The charge of −1 may not be stable at all, since the state at a charge of 0 may lie lower.", "Counting from the valence-band top, the study from r²SCAN's energies, in the same gap, has (+1/−1) unsettled at 3.83 eV. Not all of that study's levels are settled.", "At a charge of +1, it has 7 O at 2.46 to 3.08 Å and 1 Zn at 3.16 Å, where Ba had 7 O at 2.69 to 3.12 Å and 1 Zn at 3.22 Å. At a charge of −1, it has 7 O at 2.17 to 2.88 Å and 1 Zn at 3.15 Å, where Ba had 7 O at 2.69 to 3.12 Å and 1 Zn at 3.22 Å, and 2 O atoms have moved 0.7 to 0.9 Å towards the defect's site.", "HSE06 often makes so wide a gap too narrow, by a few tenths of an eV or, in the widest, by over 2 eV, so levels may lie further from one edge or both than is given, and one just inside the true gap may be missed."]}, "run_times": {"this_property": ["Our DFT code, r²SCAN single point (24 atoms, 24 k-points): 13 s on 4 vCPUs (AMD EPYC).", "Our DFT code, HSE06 single point with band energies (24 atoms, 20 k-points, bands at 1 k-point): 2.6 min on 16 vCPUs (AMD EPYC).", "Our DFT code, r²SCAN single point with band energies (24 atoms, 50 k-points, bands at 4 k-points): 10 s on 16 vCPUs (AMD EPYC).", "Our DFT code, r²SCAN DFPT Γ-point phonons, permittivity and Born charges with their ground state (24 atoms, 24 k-points, further k-points of its own for the field's response): 72 s on 16 vCPUs (AMD EPYC).", "pydefect, finite-size charge corrections, 17 runs: 2 to 4 s each on 4 vCPUs, summing to 41 s.", "Its runs, timed or not, include those on the perfect crystal, and the semilocal search for the defect's structures."]}}